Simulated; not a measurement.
{"subject": "A step of wet etching: the Si–O bond of SiF₃–OTi(OH)₃, attacked in water by water, helped by H₃PO₄, with 3 further water molecules", "context": "The cluster is a free molecule that stands for one site of a silicate of Ti, with no lattice to hold it. A metal starts with at most four neighbours here, fewer than it has in many solids, and so may react far more easily than its film. Its levels include its uptake of water, which is taken to be fast, so they aren't like for like with a nonmetal's. It can take up only the case's own few waters, which it shares with any second metal, so it may still have too few. The etchant is met in hot phosphoric acid. Clusters and etchants are crossed systematically, so this needn't be a workable etch, and one step's rate isn't a film's etch rate.", "cluster_smiles": "[OH][Ti]([OH])([OH])[O:2][Si:1](F)(F)F", "etchant_smiles": "[OH2:3].OP(O)(O)=O", "numbered_atoms": "1 is the centre, 2 leaves it, and 3 or an atom like it attacks. Protons on N, O, S and halogens are free to move, so the names are of the starting forms.", "total_charge": 0, "method": {"search": "A learned potential (OrbMol-v2), with a correction for the solvent that we fitted to DFT, searched at random for the complexes, intermediates and saddles, with protons passing directly or by way of the other molecules. It kept only paths on which the named etchant breaks the named bond, though a water may bind the centre too, and which leave the cluster's other bonds whole. So an attack by another of the molecules, on another bond or on a capping group may be faster. It also left out structures with a further bridge to a metal, which can be much lower. Most of that search ran on a quicker network that we taught to copy the potential, which then refined the lowest. A second search tried more of the waters on each metal, and other ways of sharing them and their protons, at the minima and saddles of the likelier paths, and a third did so again at those that then seemed to decide the barrier. DFT converged those that seemed clearly lower, and ωB97M-V chose among them. B3LYP-D4 binds each of a metal's ligands about 10 kJ/mol more weakly than ωB97M-V. That, and its liking for H₃O⁺, were then allowed for in choosing those forms, the paths and the side wells. All structures are closed shells, so no path by way of radicals, or of the solid's own electrons and holes, was searched.", "structures_and_vibrations": "B3LYP-D4 in PySCF, in a C-PCM continuum of water with SMD's radii (but at least 2 Å for metals), then converged the lowest candidates, followed each saddle downhill to both its ends by relaxations in short steps, and gave the vibrations, by differences of its forces. Its basis is def2-SVP on H to F, and def2-TZVP on heavier atoms without the main groups' f functions, with diffuse functions on N, chalcogens and halogens. Every structure, vibration and energy here is from DFT or beyond. ", "energies": "Final energies are single points by PySCF, in the def2-TZVPD basis with density fitting, in SMD's continuum of water at 25 °C, with SMD18's radii for Br and I and at least 2 Å for each metal. Elements past Kr have def2's scalar-relativistic core potentials, and there is no other relativity, no spin–orbit coupling and no counterpoise correction. The second continuum is C-PCM, with 1.2 times the van der Waals radii (1.32 Å for H, and at least 2.4 Å for metals) and no surface tensions. The values in a vacuum are on the same structures. There most ions with two or more negative charges don't bind their last electrons, which only the basis holds in. CCSD(T) is a composite estimate of its basis limit in a vacuum, with ωB97M-V's solvation energy added: Hartree–Fock in quadruple zeta, MP2's correlation extrapolated from triple and quadruple zeta (both by PySCF), and Psi4's DLPNO-CCSD(T) less its local MP2 in triple zeta, with its normal cut-offs, but for a tight one on pairs and looser ones on triples. The bases are jun-cc-pV(n+d)Z for H, B to F and Al to Cl, cc-pwCVnZ for the d block, and aug-cc-pwCVnZ less its highest diffuse shell for the heavier p block, with core potentials from Cu on. The d block's outer cores and the heavier p block's d shells are correlated, and other cores are frozen. On 14 small reactions of ours, the local approximation was 0.014 eV (0.6% of their mean size) from canonical CCSD(T) on average, and at most 0.04 eV (3%), and bound every complex a little too weakly.", "charges_and_bond_orders": "Charges, Wiberg's bond orders (both in intrinsic atomic orbitals) and frontier levels are ωB97M-V's in SMD. Atoms are numbered by their lines in that point's own structure, and angles are in degrees.", "free_energies": "A free energy adds to each method's energy the zero-point and thermal terms of a rigid rotor and harmonic oscillator, with Grimme's free-rotor entropy for soft modes, at 1 mol/L. Each state is the lowest arrangement that was found for it, with no symmetry number or entropy of conformers, so values are for one bond. Changes of conformer and of hydrogen bonds, the moves of protons away from an intermediate's centre or within the reactants' and products' complexes, and a metal's uptake of water are all taken to be fast.", "barriers_and_rates": "The barrier is the largest rise in free energy along the path, from the separate reactants, their complex, or any intermediate that is reached before that rise's top. B3LYP-D4, with estimated thermal terms, judges which minima off the path are so reached. But where such a minimum seemed deep enough to raise the barrier, and its way in lay within about 30 kJ/mol of that top, ωB97M-V at 25 °C settles it for all methods. Every method's barrier is along the path that is lowest by ωB97M-V, which needn't be its own lowest. Rates are Eyring's, with no tunnelling or recrossing. The continuum is that of pure water at 25 °C at every temperature, which is a rough stand-in for a hot or concentrated bath, and its own entropy is counted in the energy. Bringing molecules together costs a gas's entropy here, so a barrier from the separate reactants probably grows too fast with temperature, by roughly 15 kJ/mol in 100 K, and these rates give no reliable activation energy."}, "known_errors": "These calculations missed their check against measurements, in every method. On 31 measured rates of molecules in water, ωB97M-V's barriers are 13 kJ/mol (17%) off on average, which is over a hundredfold in rate. It orders 49 of 53 clearly different pairs of molecules' rates rightly, but its differences are about as far off as the measured ones are large. Against 19 etch rates of Si, Ge and their compounds, each taken as one site's barrier, it's 27 kJ/mol (30%) off, and orders only 16 of 21 clear pairs rightly, so it doesn't predict selectivities. Its 22 activation energies are 30 kJ/mol (51%) too low on average. No molecule tested an oxidation, fluoride's attack on Si, or any bond of Si or Ge but Si–O, and nothing tested HfO₂, ZrO₂, a low-k film or any III–V compound but AlN. For Si–O bonds, ωB97M-V's barriers are 13 kJ/mol (19%) too high on average for four methylsiloxanes with H₃O⁺ and OH⁻, but 30 (30%) too low against six etch rates of silica. Water's own path also runs in such a bath, so a barrier above water's doesn't mean that this etchant slows the step. In our own tests, three new searches in place of the one, with an earlier and less thorough way of following them up, moved 102 barriers by 4 kJ/mol (6%) on average, 13 of them by over 10, and by at most 26. Converging and vibrating the structures again in a triple-zeta basis on every atom moved 21 smaller cases' barriers by 1.2 kJ/mol (1.4%) on average, and by at most 4. The forces leave out the grid's response. Adding it, on a finer grid, moved 34 structures' free energies by 0.3 kJ/mol on average (0.4% of a typical barrier), and by at most 3.", "separate_reactants": {"about": "The zero of every level is the cluster alone at 1 mol/L, and the etchant together with its waters at 1 mol/L, each in the continuum. Its metal has taken up no more water there, so the other levels include any that it then binds.", "cluster": {"centre": "Si6", "centre's_charge": 2.13, "centre's_neighbours": [{"atoms": "Si6–O5", "group": "O(Ti), which leaves", "length_ang": 1.567, "bond_order": 0.87, "charge": -0.95, "hydrogen_bonds_accepted": 0}, {"atoms": "Si6–F7", "group": "F", "length_ang": 1.591, "bond_order": 0.65, "charge": -0.57, "hydrogen_bonds_accepted": 0, "angle_from_the_leaving_atom": 113}, {"atoms": "Si6–F8", "group": "F", "length_ang": 1.591, "bond_order": 0.65, "charge": -0.57, "hydrogen_bonds_accepted": 0, "angle_from_the_leaving_atom": 113}, {"atoms": "Si6–F9", "group": "F", "length_ang": 1.591, "bond_order": 0.65, "charge": -0.57, "hydrogen_bonds_accepted": 0, "angle_from_the_leaving_atom": 113}], "highest_filled_eV": -11.841, "lowest_empty_eV": 0.513, "imaginary_modes_counted_as_real_per_cm": ["33i", "23i"]}, "etchant_with_its_waters": {"molecules": "H₃PO₄ + 4 H₂O", "highest_filled_eV": -11.133}}, "mechanism": "associative: the centre takes a new group, and the bond breaks afterwards", "lowest_path_found": [{"point": "the reactants' complex", "molecules": "SiTiH₈O₆F₃⁺ + H₂PO₄⁻ + 2 H₂O", "free_energy_at_25_C_kJ_per_mol": {"ωB97M-V": -9.4, "PBE0-D3(BJ)": 2.2, "r²SCAN-D4": -4.7, "LC-ωPBE-D3(BJ)": -10.7, "ωB97M-V in C-PCM": -4.3}, "energy_without_thermal_terms_by_ωB97M-V_kJ_per_mol": -95.0, "centre": "Si6", "centre's_charge": 2.09, "centre's_neighbours": [{"atoms": "Si6–O5", "group": "O(Ti), which leaves", "length_ang": 1.567, "bond_order": 0.91, "charge": -0.98, "hydrogen_bonds_accepted": 0}, {"atoms": "Si6–F7", "group": "F", "length_ang": 1.596, "bond_order": 0.64, "charge": -0.58, "hydrogen_bonds_accepted": 0, "angle_from_the_leaving_atom": 115}, {"atoms": "Si6–F8", "group": "F", "length_ang": 1.597, "bond_order": 0.64, "charge": -0.58, "hydrogen_bonds_accepted": 0, "angle_from_the_leaving_atom": 112}, {"atoms": "Si6–F9", "group": "F", "length_ang": 1.596, "bond_order": 0.64, "charge": -0.58, "hydrogen_bonds_accepted": 0, "angle_from_the_leaving_atom": 115}]}, {"point": "saddle 1", "what": "Between the two ends of its descents, Si6–O16 forms.", "unstable_mode_per_cm": "174i", "that_mode_mostly_changes": ["Si6–O16"], "free_energy_at_25_C_kJ_per_mol": {"ωB97M-V": 21.1, "PBE0-D3(BJ)": 26.3, "r²SCAN-D4": 20.0, "LC-ωPBE-D3(BJ)": 17.7, "ωB97M-V in C-PCM": 40.1}, "energy_without_thermal_terms_by_ωB97M-V_kJ_per_mol": -78.3, "centre": "Si6", "centre's_charge": 2.03, "centre's_neighbours": [{"atoms": "Si6–O5", "group": "O(Ti), which leaves", "length_ang": 1.592, "bond_order": 0.83, "charge": -0.95, "hydrogen_bonds_accepted": 0}, {"atoms": "Si6–F7", "group": "F", "length_ang": 1.639, "bond_order": 0.58, "charge": -0.61, "hydrogen_bonds_accepted": 0, "angle_from_the_leaving_atom": 102}, {"atoms": "Si6–F8", "group": "F", "length_ang": 1.611, "bond_order": 0.61, "charge": -0.58, "hydrogen_bonds_accepted": 0, "angle_from_the_leaving_atom": 119}, {"atoms": "Si6–F9", "group": "F", "length_ang": 1.607, "bond_order": 0.63, "charge": -0.58, "hydrogen_bonds_accepted": 0, "angle_from_the_leaving_atom": 120}, {"atoms": "Si6–O16", "group": "OH₂", "length_ang": 2.218, "bond_order": 0.24, "charge": -0.7, "hydrogen_bonds_accepted": 1, "angle_from_the_leaving_atom": 87}]}, {"point": "intermediate 1", "what": "an adduct", "molecules": "SiTiH₁₀O₇F₃⁺ + H₂PO₄⁻ + H₂O", "free_energy_at_25_C_kJ_per_mol": {"ωB97M-V": 0.1, "PBE0-D3(BJ)": 11.2, "r²SCAN-D4": -2.5, "LC-ωPBE-D3(BJ)": 2.6, "ωB97M-V in C-PCM": 0.9}, "energy_without_thermal_terms_by_ωB97M-V_kJ_per_mol": -88.8, "centre": "Si6", "centre's_charge": 2.03, "centre's_neighbours": [{"atoms": "Si6–O5", "group": "O(Ti), which leaves", "length_ang": 1.627, "bond_order": 0.73, "charge": -0.84, "hydrogen_bonds_accepted": 0}, {"atoms": "Si6–F7", "group": "F", "length_ang": 1.665, "bond_order": 0.56, "charge": -0.62, "hydrogen_bonds_accepted": 0, "angle_from_the_leaving_atom": 96}, {"atoms": "Si6–F8", "group": "F", "length_ang": 1.625, "bond_order": 0.61, "charge": -0.59, "hydrogen_bonds_accepted": 0, "angle_from_the_leaving_atom": 120}, {"atoms": "Si6–F9", "group": "F", "length_ang": 1.639, "bond_order": 0.58, "charge": -0.58, "hydrogen_bonds_accepted": 1, "angle_from_the_leaving_atom": 119}, {"atoms": "Si6–O16", "group": "OH₂", "length_ang": 1.868, "bond_order": 0.43, "charge": -0.72, "hydrogen_bonds_accepted": 0, "angle_from_the_leaving_atom": 92}]}, {"point": "saddle 2", "what": "Between the two ends of its descents, H28 moves from O16 to O15.", "unstable_mode_per_cm": "562i", "that_mode_mostly_changes": ["O16–H28", "O15–H28"], "free_energy_at_25_C_kJ_per_mol": {"ωB97M-V": 1.9, "PBE0-D3(BJ)": 10.4, "r²SCAN-D4": -5.5, "LC-ωPBE-D3(BJ)": 2.0, "ωB97M-V in C-PCM": 0.9}, "energy_without_thermal_terms_by_ωB97M-V_kJ_per_mol": -77.5, "centre": "Si6", "centre's_charge": 2.02, "centre's_neighbours": [{"atoms": "Si6–O5", "group": "O(Ti), which leaves", "length_ang": 1.639, "bond_order": 0.71, "charge": -0.85, "hydrogen_bonds_accepted": 0}, {"atoms": "Si6–F7", "group": "F", "length_ang": 1.629, "bond_order": 0.6, "charge": -0.6, "hydrogen_bonds_accepted": 0, "angle_from_the_leaving_atom": 118}, {"atoms": "Si6–F8", "group": "F", "length_ang": 1.628, "bond_order": 0.6, "charge": -0.6, "hydrogen_bonds_accepted": 0, "angle_from_the_leaving_atom": 121}, {"atoms": "Si6–F9", "group": "F", "length_ang": 1.712, "bond_order": 0.51, "charge": -0.61, "hydrogen_bonds_accepted": 1, "angle_from_the_leaving_atom": 93}, {"atoms": "Si6–O16", "group": "OH₂", "length_ang": 1.8, "bond_order": 0.49, "charge": -0.78, "hydrogen_bonds_accepted": 0, "angle_from_the_leaving_atom": 94}], "other_changing_bonds": [{"atoms": "O15–H28", "length_ang": 1.212, "bond_order": 0.41}, {"atoms": "O16–H28", "length_ang": 1.195, "bond_order": 0.42}]}, {"point": "intermediate 2", "what": "an adduct", "molecules": "SiTiH₉O₇F₃ + H₃PO₄ + H₂O", "free_energy_at_25_C_kJ_per_mol": {"ωB97M-V": -12.7, "PBE0-D3(BJ)": 0.2, "r²SCAN-D4": -15.7, "LC-ωPBE-D3(BJ)": -10.7, "ωB97M-V in C-PCM": -11.7}, "energy_without_thermal_terms_by_ωB97M-V_kJ_per_mol": -102.9, "centre": "Si6", "centre's_charge": 2.0, "centre's_neighbours": [{"atoms": "Si6–O5", "group": "O(Ti), which leaves", "length_ang": 1.66, "bond_order": 0.67, "charge": -0.8, "hydrogen_bonds_accepted": 0}, {"atoms": "Si6–F7", "group": "F", "length_ang": 1.636, "bond_order": 0.6, "charge": -0.6, "hydrogen_bonds_accepted": 0, "angle_from_the_leaving_atom": 118}, {"atoms": "Si6–F8", "group": "F", "length_ang": 1.684, "bond_order": 0.52, "charge": -0.65, "hydrogen_bonds_accepted": 0, "angle_from_the_leaving_atom": 92}, {"atoms": "Si6–F9", "group": "F", "length_ang": 1.738, "bond_order": 0.47, "charge": -0.62, "hydrogen_bonds_accepted": 1, "angle_from_the_leaving_atom": 91}, {"atoms": "Si6–O16", "group": "OH", "length_ang": 1.679, "bond_order": 0.67, "charge": -0.86, "hydrogen_bonds_accepted": 1, "angle_from_the_leaving_atom": 121}]}, {"point": "saddle 3", "what": "Between the two ends of its descents, Si6–O17 forms.", "unstable_mode_per_cm": "63i", "that_mode_mostly_changes": ["Si6–O17"], "free_energy_at_25_C_kJ_per_mol": {"ωB97M-V": 17.3, "PBE0-D3(BJ)": 31.0, "r²SCAN-D4": 12.7, "LC-ωPBE-D3(BJ)": 20.3, "ωB97M-V in C-PCM": 18.0}, "energy_without_thermal_terms_by_ωB97M-V_kJ_per_mol": -70.8, "centre": "Si6", "centre's_charge": 2.0, "centre's_neighbours": [{"atoms": "Si6–O5", "group": "O(Ti), which leaves", "length_ang": 1.713, "bond_order": 0.6, "charge": -0.77, "hydrogen_bonds_accepted": 0}, {"atoms": "Si6–F7", "group": "F", "length_ang": 1.631, "bond_order": 0.59, "charge": -0.61, "hydrogen_bonds_accepted": 0, "angle_from_the_leaving_atom": 98}, {"atoms": "Si6–F8", "group": "F", "length_ang": 1.681, "bond_order": 0.54, "charge": -0.58, "hydrogen_bonds_accepted": 1, "angle_from_the_leaving_atom": 89}, {"atoms": "Si6–F9", "group": "F", "length_ang": 1.687, "bond_order": 0.54, "charge": -0.63, "hydrogen_bonds_accepted": 0, "angle_from_the_leaving_atom": 167}, {"atoms": "Si6–O17", "group": "OH₂", "length_ang": 3.062, "bond_order": 0.04, "charge": -0.74, "hydrogen_bonds_accepted": 1, "angle_from_the_leaving_atom": 77}, {"atoms": "Si6–O18", "group": "OH", "length_ang": 1.696, "bond_order": 0.64, "charge": -0.85, "hydrogen_bonds_accepted": 1, "angle_from_the_leaving_atom": 89}]}, {"point": "intermediate 3", "what": "an adduct", "molecules": "SiTiH₁₁O₈F₃ + H₃PO₄", "free_energy_at_25_C_kJ_per_mol": {"ωB97M-V": 2.7, "PBE0-D3(BJ)": 18.5, "r²SCAN-D4": -2.7, "LC-ωPBE-D3(BJ)": 3.0, "ωB97M-V in C-PCM": 6.9}, "energy_without_thermal_terms_by_ωB97M-V_kJ_per_mol": -87.6, "centre": "Si6", "centre's_charge": 1.94, "centre's_neighbours": [{"atoms": "Si6–O5", "group": "O(Ti), which leaves", "length_ang": 1.739, "bond_order": 0.56, "charge": -0.75, "hydrogen_bonds_accepted": 0}, {"atoms": "Si6–F7", "group": "F", "length_ang": 1.672, "bond_order": 0.54, "charge": -0.63, "hydrogen_bonds_accepted": 0, "angle_from_the_leaving_atom": 95}, {"atoms": "Si6–F8", "group": "F", "length_ang": 1.721, "bond_order": 0.48, "charge": -0.6, "hydrogen_bonds_accepted": 1, "angle_from_the_leaving_atom": 91}, {"atoms": "Si6–F9", "group": "F", "length_ang": 1.689, "bond_order": 0.52, "charge": -0.64, "hydrogen_bonds_accepted": 0, "angle_from_the_leaving_atom": 172}, {"atoms": "Si6–O17", "group": "OH₂", "length_ang": 1.997, "bond_order": 0.33, "charge": -0.68, "hydrogen_bonds_accepted": 1, "angle_from_the_leaving_atom": 86}, {"atoms": "Si6–O18", "group": "OH", "length_ang": 1.746, "bond_order": 0.56, "charge": -0.85, "hydrogen_bonds_accepted": 1, "angle_from_the_leaving_atom": 89}]}, {"point": "saddle 4", "what": "Between the two ends of its descents, Si6–O5 breaks and H22 moves from O10 to O14.", "unstable_mode_per_cm": "97i", "that_mode_mostly_changes": ["O5–Si6"], "free_energy_at_25_C_kJ_per_mol": {"ωB97M-V": 33.1, "PBE0-D3(BJ)": 52.0, "r²SCAN-D4": 33.5, "LC-ωPBE-D3(BJ)": 32.7, "ωB97M-V in C-PCM": 39.7}, "energy_without_thermal_terms_by_ωB97M-V_kJ_per_mol": -56.5, "centre": "Si6", "centre's_charge": 1.96, "centre's_neighbours": [{"atoms": "Si6–O5", "group": "O(Ti), which leaves", "length_ang": 2.363, "bond_order": 0.19, "charge": -0.59, "hydrogen_bonds_accepted": 0}, {"atoms": "Si6–F7", "group": "F", "length_ang": 1.654, "bond_order": 0.56, "charge": -0.63, "hydrogen_bonds_accepted": 0, "angle_from_the_leaving_atom": 179}, {"atoms": "Si6–F8", "group": "F", "length_ang": 1.684, "bond_order": 0.52, "charge": -0.64, "hydrogen_bonds_accepted": 0, "angle_from_the_leaving_atom": 84}, {"atoms": "Si6–F9", "group": "F", "length_ang": 1.693, "bond_order": 0.5, "charge": -0.61, "hydrogen_bonds_accepted": 1, "angle_from_the_leaving_atom": 85}, {"atoms": "Si6–O10", "group": "OH", "length_ang": 1.725, "bond_order": 0.6, "charge": -0.84, "hydrogen_bonds_accepted": 1, "angle_from_the_leaving_atom": 81}, {"atoms": "Si6–O16", "group": "OH", "length_ang": 1.723, "bond_order": 0.62, "charge": -0.87, "hydrogen_bonds_accepted": 1, "angle_from_the_leaving_atom": 82}], "other_changing_bonds": [{"atoms": "O10–H22", "length_ang": 1.446, "bond_order": 0.22}, {"atoms": "O14–H22", "length_ang": 1.051, "bond_order": 0.61}]}, {"point": "the products' complex", "molecules": "TiH₇PO₈ + SiHOF₃ + 3 H₂O", "free_energy_at_25_C_kJ_per_mol": {"ωB97M-V": 18.0, "PBE0-D3(BJ)": 19.4, "r²SCAN-D4": 6.7, "LC-ωPBE-D3(BJ)": 15.9, "ωB97M-V in C-PCM": 22.3}, "energy_without_thermal_terms_by_ωB97M-V_kJ_per_mol": -53.0, "centre": "Si6", "centre's_charge": 2.11, "centre's_neighbours": [{"atoms": "Si6–O5", "group": "OH₂(Ti), which leaves", "length_ang": 3.978, "bond_order": 0, "charge": -0.7, "hydrogen_bonds_accepted": 0}, {"atoms": "Si6–F7", "group": "F", "length_ang": 1.595, "bond_order": 0.63, "charge": -0.56, "hydrogen_bonds_accepted": 0}, {"atoms": "Si6–F8", "group": "F", "length_ang": 1.589, "bond_order": 0.65, "charge": -0.57, "hydrogen_bonds_accepted": 0}, {"atoms": "Si6–F9", "group": "F", "length_ang": 1.589, "bond_order": 0.65, "charge": -0.57, "hydrogen_bonds_accepted": 0}, {"atoms": "Si6–O10", "group": "OH", "length_ang": 1.58, "bond_order": 0.88, "charge": -0.93, "hydrogen_bonds_accepted": 0}]}], "barrier": {"at_25_C_kJ_per_mol": {"ωB97M-V": 53.9, "PBE0-D3(BJ)": 59.8, "r²SCAN-D4": 53.5, "LC-ωPBE-D3(BJ)": 50.8, "ωB97M-V in C-PCM": 62.5}, "range_over_the_methods_kJ_per_mol": 11.7, "that_range_as_percent_of_ωB97M-V's_barrier": 22, "by_ωB97M-V_it_runs": "from intermediate 4, a side well that is reached more easily than that top, to saddle 4", "its_parts_by_ωB97M-V_kJ_per_mol": {"energy_in_a_vacuum": 93.6, "the_continuum": -45.4, "zero_point_energy": 0.1, "thermal_enthalpy": -4.9, "minus_T_times_entropy": 10.5}, "the_same_rise_by_the_structures'_B3LYP-D4_kJ_per_mol": 61.0}, "rates": [{"celsius": 25, "barrier_by_ωB97M-V_kJ_per_mol": 53.9, "log10_of_the_rate_per_second_with_1_mol_per_L_of_etchant": {"ωB97M-V": 3.4, "PBE0-D3(BJ)": 2.3, "r²SCAN-D4": 3.4, "LC-ωPBE-D3(BJ)": 3.9, "ωB97M-V in C-PCM": 1.8}}, {"celsius": 80, "barrier_by_ωB97M-V_kJ_per_mol": 55.6, "log10_of_the_rate_per_second_with_1_mol_per_L_of_etchant": {"ωB97M-V": 4.6, "PBE0-D3(BJ)": 3.1, "r²SCAN-D4": 4.7, "LC-ωPBE-D3(BJ)": 5.1, "ωB97M-V in C-PCM": 3.3}}, {"celsius": 160, "barrier_by_ωB97M-V_kJ_per_mol": 67.7, "log10_of_the_rate_per_second_with_1_mol_per_L_of_etchant": {"ωB97M-V": 4.8, "PBE0-D3(BJ)": 2.5, "r²SCAN-D4": 4.7, "LC-ωPBE-D3(BJ)": 4.8, "ωB97M-V in C-PCM": 3.8}}], "another_path": {"mechanism": "associative: the centre takes a new group, and the bond breaks afterwards", "points": ["the reactants' complex", "saddle 1", "intermediate 1", "saddle 2", "intermediate 2", {"point": "saddle 5", "what": "Between the two ends of its descents, Si6–O5 breaks.", "unstable_mode_per_cm": "58i", "that_mode_mostly_changes": ["O5–Si6"], "free_energy_at_25_C_kJ_per_mol": {"ωB97M-V": 34.4, "PBE0-D3(BJ)": 52.1, "r²SCAN-D4": 37.1, "LC-ωPBE-D3(BJ)": 39.4, "ωB97M-V in C-PCM": 49.3}, "energy_without_thermal_terms_by_ωB97M-V_kJ_per_mol": -52.4, "centre": "Si6", "centre's_charge": 2.06, "centre's_neighbours": [{"atoms": "Si6–O5", "group": "O(Ti), which leaves", "length_ang": 2.392, "bond_order": 0.18, "charge": -0.64, "hydrogen_bonds_accepted": 1}, {"atoms": "Si6–F7", "group": "F", "length_ang": 1.62, "bond_order": 0.6, "charge": -0.6, "hydrogen_bonds_accepted": 0, "angle_from_the_leaving_atom": 175}, {"atoms": "Si6–F8", "group": "F", "length_ang": 1.602, "bond_order": 0.62, "charge": -0.57, "hydrogen_bonds_accepted": 1, "angle_from_the_leaving_atom": 79}, {"atoms": "Si6–F9", "group": "F", "length_ang": 1.597, "bond_order": 0.63, "charge": -0.58, "hydrogen_bonds_accepted": 0, "angle_from_the_leaving_atom": 78}, {"atoms": "Si6–O10", "group": "OH", "length_ang": 1.595, "bond_order": 0.84, "charge": -0.92, "hydrogen_bonds_accepted": 0, "angle_from_the_leaving_atom": 84}]}, "the products' complex"], "barrier_at_25_C_kJ_per_mol": {"ωB97M-V": 55.2, "PBE0-D3(BJ)": 59.8, "r²SCAN-D4": 57.1, "LC-ωPBE-D3(BJ)": 57.6, "ωB97M-V in C-PCM": 71.8}}, "other_minima": [{"point": "intermediate 4", "what": "an adduct", "molecules": "SiTiH₁₀PO₁₀F₃ + 2 H₂O", "free_energy_at_25_C_kJ_per_mol": {"ωB97M-V": -20.8, "PBE0-D3(BJ)": -7.7, "r²SCAN-D4": -20.0, "LC-ωPBE-D3(BJ)": -18.1, "ωB97M-V in C-PCM": -22.5}, "energy_without_thermal_terms_by_ωB97M-V_kJ_per_mol": -104.7, "centre": "Si6", "centre's_charge": 2.02, "centre's_neighbours": [{"atoms": "Si6–O5", "group": "O(Ti), which leaves", "length_ang": 1.643, "bond_order": 0.69, "charge": -0.82, "hydrogen_bonds_accepted": 0}, {"atoms": "Si6–F7", "group": "F", "length_ang": 1.63, "bond_order": 0.6, "charge": -0.6, "hydrogen_bonds_accepted": 0, "angle_from_the_leaving_atom": 120}, {"atoms": "Si6–F8", "group": "F", "length_ang": 1.629, "bond_order": 0.6, "charge": -0.6, "hydrogen_bonds_accepted": 0, "angle_from_the_leaving_atom": 121}, {"atoms": "Si6–F9", "group": "F", "length_ang": 1.711, "bond_order": 0.5, "charge": -0.61, "hydrogen_bonds_accepted": 1, "angle_from_the_leaving_atom": 92}, {"atoms": "Si6–O15", "group": "O(P)", "length_ang": 1.782, "bond_order": 0.51, "charge": -0.98, "hydrogen_bonds_accepted": 0, "angle_from_the_leaving_atom": 93}]}, {"point": "intermediate 5", "what": "an adduct", "molecules": "SiTiH₁₂PO₁₁F₃ + H₂O", "free_energy_at_25_C_kJ_per_mol": {"ωB97M-V": -15.7, "PBE0-D3(BJ)": 2.3, "r²SCAN-D4": -14.2, "LC-ωPBE-D3(BJ)": -18.0, "ωB97M-V in C-PCM": -1.0}, "energy_without_thermal_terms_by_ωB97M-V_kJ_per_mol": -114.6, "centre": "Si6", "centre's_charge": 1.94, "centre's_neighbours": [{"atoms": "Si6–O5", "group": "O(Ti), which leaves", "length_ang": 1.788, "bond_order": 0.5, "charge": -0.67, "hydrogen_bonds_accepted": 0}, {"atoms": "Si6–F7", "group": "F", "length_ang": 1.682, "bond_order": 0.52, "charge": -0.65, "hydrogen_bonds_accepted": 0, "angle_from_the_leaving_atom": 176}, {"atoms": "Si6–F8", "group": "F", "length_ang": 1.686, "bond_order": 0.52, "charge": -0.64, "hydrogen_bonds_accepted": 0, "angle_from_the_leaving_atom": 89}, {"atoms": "Si6–F9", "group": "F", "length_ang": 1.675, "bond_order": 0.53, "charge": -0.64, "hydrogen_bonds_accepted": 0, "angle_from_the_leaving_atom": 91}, {"atoms": "Si6–O14", "group": "O(P)", "length_ang": 1.771, "bond_order": 0.52, "charge": -0.99, "hydrogen_bonds_accepted": 0, "angle_from_the_leaving_atom": 90}, {"atoms": "Si6–O18", "group": "OH₂", "length_ang": 1.902, "bond_order": 0.39, "charge": -0.7, "hydrogen_bonds_accepted": 0, "angle_from_the_leaving_atom": 88}], "imaginary_modes_counted_as_real_per_cm": ["101i"]}], "ways_into_side_wells": [{"from": "the reactants' complex", "to": "intermediate 4", "point": "saddle 6", "what": "Between the two ends of its descents, Si6–O15 forms.", "unstable_mode_per_cm": "176i", "that_mode_mostly_changes": ["Si6–O15"], "free_energy_at_25_C_kJ_per_mol": {"ωB97M-V": 5.2, "PBE0-D3(BJ)": 21.3, "r²SCAN-D4": 6.0, "LC-ωPBE-D3(BJ)": 12.5, "ωB97M-V in C-PCM": 5.3}, "energy_without_thermal_terms_by_ωB97M-V_kJ_per_mol": -82.2, "centre": "Si6", "centre's_charge": 2.04, "centre's_neighbours": [{"atoms": "Si6–O5", "group": "O(Ti), which leaves", "length_ang": 1.594, "bond_order": 0.8, "charge": -0.9, "hydrogen_bonds_accepted": 0}, {"atoms": "Si6–F7", "group": "F", "length_ang": 1.605, "bond_order": 0.63, "charge": -0.58, "hydrogen_bonds_accepted": 0, "angle_from_the_leaving_atom": 120}, {"atoms": "Si6–F8", "group": "F", "length_ang": 1.64, "bond_order": 0.58, "charge": -0.61, "hydrogen_bonds_accepted": 0, "angle_from_the_leaving_atom": 101}, {"atoms": "Si6–F9", "group": "F", "length_ang": 1.606, "bond_order": 0.62, "charge": -0.58, "hydrogen_bonds_accepted": 0, "angle_from_the_leaving_atom": 120}, {"atoms": "Si6–O15", "group": "O(P)", "length_ang": 2.225, "bond_order": 0.25, "charge": -0.99, "hydrogen_bonds_accepted": 1, "angle_from_the_leaving_atom": 86}]}, {"from": "intermediate 4", "to": "intermediate 5", "point": "saddle 7", "what": "Between the two ends of its descents, Si6–O18 forms.", "unstable_mode_per_cm": "80i", "that_mode_mostly_changes": ["Si6–O18"], "free_energy_at_25_C_kJ_per_mol": {"ωB97M-V": 5.8, "PBE0-D3(BJ)": 20.1, "r²SCAN-D4": 5.5, "LC-ωPBE-D3(BJ)": 5.3, "ωB97M-V in C-PCM": 13.2}, "energy_without_thermal_terms_by_ωB97M-V_kJ_per_mol": -85.9, "centre": "Si6", "centre's_charge": 2.0, "centre's_neighbours": [{"atoms": "Si6–O5", "group": "O(Ti), which leaves", "length_ang": 1.744, "bond_order": 0.55, "charge": -0.7, "hydrogen_bonds_accepted": 0}, {"atoms": "Si6–F7", "group": "F", "length_ang": 1.671, "bond_order": 0.55, "charge": -0.63, "hydrogen_bonds_accepted": 0, "angle_from_the_leaving_atom": 168}, {"atoms": "Si6–F8", "group": "F", "length_ang": 1.653, "bond_order": 0.57, "charge": -0.61, "hydrogen_bonds_accepted": 0, "angle_from_the_leaving_atom": 87}, {"atoms": "Si6–F9", "group": "F", "length_ang": 1.629, "bond_order": 0.59, "charge": -0.61, "hydrogen_bonds_accepted": 0, "angle_from_the_leaving_atom": 96}, {"atoms": "Si6–O14", "group": "O(P)", "length_ang": 1.7, "bond_order": 0.61, "charge": -0.98, "hydrogen_bonds_accepted": 0, "angle_from_the_leaving_atom": 91}, {"atoms": "Si6–O18", "group": "OH₂", "length_ang": 2.946, "bond_order": 0.06, "charge": -0.75, "hydrogen_bonds_accepted": 1, "angle_from_the_leaving_atom": 79}]}], "net_reaction": {"about": "That bond's reaction with the neutral reagent, between separate molecules in the continuum with no explicit water, each at 1 mol/L but for water, which is pure. Against eight measured equilibria, ωB97M-V's net reactions are 28 kJ/mol (109%) too favourable for the four in which HF replaces a borate's OH, and 6 (47%) off on average for the rest.", "smiles": "O + [OH][Ti]([OH])([OH])[O][Si](F)(F)F >> O[Si](F)(F)F + [OH][Ti]([OH])([OH])[OH]", "free_energy_at_25_C_kJ_per_mol": {"ωB97M-V": 16.9, "PBE0-D3(BJ)": 17.5, "r²SCAN-D4": 14.9, "LC-ωPBE-D3(BJ)": 19.3, "CCSD(T)": 18.6, "ωB97M-V in C-PCM": 15.9}, "energy_without_thermal_terms_by_ωB97M-V_kJ_per_mol": 37.0}, "other_saddles_or_held_points": {"about": "These are the structures' own B3LYP-D4 energies, with no thermal terms, above the reactants' complex. None is on the paths above.", "list": [{"between": ["an adduct", "an adduct"], "is_a_saddle": true, "energy_kJ_per_mol": 37.3, "changing_bonds_ang": ["O–H 1.26", "O–H 1.17", "O–H 1.05", "O–H 1.46"]}, {"between": ["intermediate 1", "an adduct"], "is_a_saddle": true, "energy_kJ_per_mol": 42.2, "changing_bonds_ang": ["Si–O 2.90"]}, {"between": ["an adduct", "an adduct"], "is_a_saddle": true, "energy_kJ_per_mol": 47.6, "changing_bonds_ang": ["O–H 1.25", "O–H 1.16"]}, {"between": ["the products' complex", "an adduct"], "is_a_saddle": true, "energy_kJ_per_mol": 51.0, "changing_bonds_ang": ["O–Si 2.42", "O–H 1.45", "O–H 1.05"]}, {"between": ["intermediate 1", "an adduct"], "is_a_saddle": true, "energy_kJ_per_mol": 52.7, "changing_bonds_ang": ["O–H 1.20", "O–H 1.21", "O–H 1.04", "O–H 1.48"]}, {"between": ["an adduct", "an adduct"], "is_a_saddle": true, "energy_kJ_per_mol": 54.0, "changing_bonds_ang": ["Si–O 2.86"]}, {"between": ["intermediate 2", "an adduct"], "is_a_saddle": true, "energy_kJ_per_mol": 54.1, "changing_bonds_ang": ["O–H 1.39", "O–H 1.28", "O–H 1.08", "O–H 1.15"]}, {"between": ["the products' complex", "an adduct"], "is_a_saddle": true, "energy_kJ_per_mol": 57.6, "changing_bonds_ang": ["O–Si 2.45"]}, {"between": ["an adduct", "an adduct"], "is_a_saddle": true, "energy_kJ_per_mol": 60.3, "changing_bonds_ang": ["O–H 1.27", "O–H 1.14"]}, {"between": ["the products' complex", "a side reaction's product"], "is_a_saddle": true, "energy_kJ_per_mol": 60.3, "changing_bonds_ang": ["Ti–F 3.05", "O–Si 2.25"]}]}, "starts_in_the_search": 8575, "doubts": ["Some of these results are doubtful; see the notes after them."], "series": ["SiF₃ bound to a metal through O, in which what changes is the group that leaves", "SiF₃–OTi(OH)₃ with each etchant"], "structures_ang": {"the separate cluster": ["O 0.772 2.163 -0.093", "Ti 0.915 0.381 -0.289", "O 1.230 -0.033 -2.012", "O 2.234 -0.257 0.756", "O -0.693 -0.412 0.230", "Si -2.102 -0.940 0.669", "F -2.345 -2.458 0.258", "F -3.302 -0.117 0.026", "F -2.325 -0.876 2.243", "H 1.298 2.731 0.494", "H 1.310 0.589 -2.754", "H 3.007 -0.771 0.471"], "the reactants' complex": ["O 1.731 0.451 -0.601", "Ti 1.084 1.428 1.114", "O 1.689 -0.352 2.050", "O 0.000 2.722 -0.095", "O -0.007 1.853 2.666", "Si -1.353 1.577 3.422", "F -1.531 0.074 3.931", "F -1.494 2.465 4.742", "F -2.670 1.904 2.582", "O -0.993 0.032 0.641", "O -0.697 -2.232 -0.886", "P -0.303 -1.865 -2.286", "O -1.536 -2.007 -3.297", "O 0.234 -0.476 -2.517", "O 0.765 -2.968 -2.739", "O -1.236 1.778 -2.165", "O 1.150 -2.686 1.040", "O 2.401 2.362 1.357", "H 1.144 0.096 -1.342", "H 1.550 -0.421 3.007", "H -0.515 2.361 -0.896", "H -0.890 -0.790 0.105", "H 0.505 -2.577 0.295", "H 1.469 -1.256 1.645", "H -2.009 -2.855 -3.235", "H -1.644 0.559 0.154", "H -2.165 1.556 -1.996", "H -0.783 0.915 -2.339", "H 1.145 -2.822 -3.623", "H 1.940 -3.081 0.641", "H 0.447 3.533 -0.380", "H 2.575 0.723 -0.993"], "saddle 1": ["O 2.544 1.163 -0.983", "Ti 1.942 1.177 1.015", "O 2.375 -0.845 0.843", "O 3.140 1.711 1.987", "O 0.415 0.738 2.022", "Si -1.166 0.682 2.202", "F -1.519 2.226 2.623", "F -2.112 0.650 0.899", "F -1.793 0.005 3.518", "O 1.075 2.966 0.395", "O 0.421 -1.811 -0.524", "P -0.028 -1.225 -1.842", "O -1.599 -1.067 -1.882", "O 0.560 0.102 -2.255", "O 0.347 -2.342 -2.930", "O -1.032 -1.464 1.658", "O -3.014 -2.367 -0.111", "O -0.753 2.329 -1.333", "H 1.829 0.730 -1.560", "H 3.252 -1.092 0.506", "H 2.759 2.018 -1.389", "H 0.730 3.549 1.092", "H -2.471 -2.173 0.683", "H 1.684 -1.310 0.264", "H -2.133 -1.641 -1.242", "H 0.323 2.812 -0.274", "H -0.451 -1.609 0.856", "H -0.651 -2.010 2.364", "H 0.181 -2.075 -3.850", "H -3.009 -3.334 -0.194", "H -1.516 1.991 -0.839", "H -0.331 1.520 -1.717"], "intermediate 1": ["O 1.241 0.824 -0.554", "Ti 0.218 1.182 1.272", "O 1.419 -0.522 1.822", "O 2.156 2.154 1.718", "O -1.162 0.130 0.777", "Si -2.497 -0.515 0.109", "F -3.241 -0.886 1.551", "F -3.738 0.436 -0.333", "F -2.475 -2.099 -0.312", "O -0.305 2.812 0.542", "O 1.392 -2.589 0.226", "P 0.880 -2.646 -1.181", "O -0.356 -3.658 -1.300", "O 0.510 -1.328 -1.824", "O 1.940 -3.333 -2.157", "O -1.845 -0.205 -1.614", "O -0.179 1.437 3.027", "O -1.515 2.360 -1.868", "H 1.005 -0.015 -1.059", "H 1.407 -1.307 1.188", "H 2.441 2.845 1.099", "H -0.645 3.519 1.113", "H 2.208 0.894 -0.558", "H 1.223 -0.875 2.703", "H -1.179 -3.303 -0.909", "H 2.915 1.557 1.826", "H -1.699 0.787 -1.793", "H -0.965 -0.663 -1.783", "H 2.397 -4.106 -1.784", "H 0.412 1.882 3.656", "H -0.904 2.614 -2.576", "H -1.062 2.617 -1.025"], "saddle 2": ["O 1.049 -0.299 1.385", "Ti -0.111 -1.012 -0.291", "O 0.896 -4.119 -2.230", "O 1.057 0.032 -1.316", "O -1.423 0.189 0.036", "Si -2.488 1.009 0.973", "F -4.061 0.964 0.549", "F -1.984 1.870 2.261", "F -2.749 -0.325 2.013", "O -0.844 -2.050 -1.570", "O 2.021 4.519 0.287", "P 1.081 3.228 0.265", "O 1.405 2.277 1.376", "O 1.358 2.578 -1.147", "O -0.314 3.850 0.290", "O -2.312 2.534 0.033", "O 1.353 -2.583 -0.063", "O -1.018 -2.213 1.290", "H 0.718 -0.523 2.269", "H 1.462 -4.071 -3.017", "H 1.248 1.567 -1.202", "H -2.527 2.470 -0.911", "H 0.677 -5.059 -2.125", "H 2.972 4.319 0.315", "H -1.686 -1.677 1.772", "H -0.401 -2.826 -1.980", "H 1.190 0.700 1.379", "H -1.308 3.171 0.150", "H 2.263 -2.309 0.133", "H 1.383 -3.225 -0.817", "H -0.441 -2.623 1.954", "H 1.534 -0.365 -2.061"], "intermediate 2": ["O -0.773 2.541 1.478", "Ti 0.679 1.227 0.521", "O -1.704 1.040 3.541", "O 0.124 1.854 -1.170", "O 1.692 -0.140 -0.009", "Si 2.065 -1.753 -0.142", "F 3.505 -2.265 0.441", "F 2.754 -1.535 -1.663", "F 1.385 -2.065 1.426", "O 1.963 2.446 0.958", "O 0.092 0.289 -3.147", "P -0.887 -0.918 -3.075", "O -1.581 -0.862 -4.498", "O -0.056 -2.249 -3.134", "O -1.832 -0.862 -1.926", "O 0.973 -2.834 -0.821", "O 0.693 0.308 2.465", "O -1.146 0.057 0.443", "H 0.351 -2.529 -2.248", "H -0.431 3.383 1.819", "H 1.829 3.376 1.196", "H -0.519 2.577 -1.238", "H -1.776 1.405 4.438", "H 0.083 0.943 -2.339", "H 0.883 -0.648 2.347", "H -1.267 2.122 2.227", "H -2.173 -1.608 -4.699", "H 0.326 -3.206 -0.203", "H -2.492 0.486 3.421", "H -0.136 0.397 2.993", "H -1.402 -0.291 -0.460", "H -1.226 -0.688 1.058"], "saddle 3": ["O -0.898 1.281 0.830", "Ti 0.932 0.311 1.438", "O 2.411 -0.180 2.391", "O 1.769 1.329 0.073", "O 0.506 -1.175 0.603", "Si -0.352 -2.602 0.201", "F 0.737 -3.674 0.770", "F -1.362 -2.328 1.517", "F -1.483 -3.757 -0.281", "O 0.907 2.111 2.715", "O 0.587 1.446 -4.377", "P 0.123 0.884 -2.964", "O 0.585 2.036 -2.023", "O 1.031 -0.359 -2.681", "O -1.333 0.576 -2.922", "O -0.412 -0.347 3.023", "O -2.324 -0.396 -0.591", "O -0.023 -2.299 -1.436", "H -0.769 2.048 0.251", "H 2.942 0.410 2.948", "H 2.513 1.905 0.308", "H 1.193 2.000 3.637", "H 0.073 2.608 2.751", "H 0.244 0.947 -5.139", "H 1.092 1.751 -1.157", "H 0.599 -1.126 -2.148", "H -1.506 0.654 0.324", "H -1.032 0.311 3.376", "H -0.954 -1.085 2.670", "H -2.045 -0.098 -1.492", "H -3.286 -0.286 -0.560", "H -0.465 -2.898 -2.056"], "intermediate 3": ["O -0.941 1.390 0.862", "Ti 0.927 0.362 1.447", "O 2.400 -0.236 2.353", "O 1.755 1.440 0.120", "O 0.421 -1.042 0.542", "Si -0.665 -2.309 0.052", "F 0.285 -3.542 0.661", "F -1.527 -2.167 1.534", "F -1.867 -3.359 -0.500", "O 0.968 2.121 2.778", "O 0.381 1.396 -4.373", "P 0.154 0.853 -2.898", "O 0.699 2.055 -2.072", "O 1.109 -0.359 -2.688", "O -1.277 0.501 -2.643", "O -0.427 -0.296 3.004", "O -1.885 -0.837 -0.526", "O 0.075 -2.294 -1.529", "H -0.802 2.074 0.186", "H 2.963 0.336 2.898", "H 2.427 2.081 0.401", "H 1.205 1.962 3.707", "H 0.180 2.689 2.797", "H -0.018 0.845 -5.069", "H 1.147 1.811 -1.161", "H 0.679 -1.189 -2.187", "H -1.506 0.710 0.431", "H -1.026 0.364 3.388", "H -0.990 -1.013 2.625", "H -1.667 -0.374 -1.406", "H -2.819 -1.100 -0.561", "H -0.359 -2.877 -2.169"], "saddle 4": ["O -0.559 0.271 1.597", "Ti -1.180 -0.617 -0.197", "O -3.328 -0.862 0.950", "O -0.839 -2.399 0.895", "O 0.305 -0.704 -0.905", "Si 2.476 -1.252 -0.149", "F 4.004 -1.623 0.364", "F 2.665 -1.862 -1.708", "F 1.981 -0.552 1.310", "O 2.779 0.343 -0.731", "O 1.014 4.723 0.000", "P 0.711 3.169 0.124", "O -0.089 2.835 1.340", "O 2.158 2.611 0.099", "O -0.020 2.753 -1.198", "O 1.672 -2.693 0.349", "O -2.198 -1.820 -1.630", "O -1.857 1.028 -0.842", "H -0.467 1.271 1.533", "H -4.064 -0.415 0.502", "H 0.150 -2.607 0.797", "H 2.351 1.633 -0.235", "H 2.934 0.385 -1.686", "H 0.235 5.295 0.114", "H 0.359 -0.041 1.759", "H -3.627 -1.777 1.078", "H -3.037 -2.235 -1.368", "H 1.707 -3.385 -0.328", "H -1.069 -2.449 1.836", "H -1.681 -2.501 -2.092", "H -0.796 2.085 -1.073", "H -2.691 1.392 -0.503"], "the products' complex": ["O 1.270 -1.918 -1.881", "Ti 0.845 -0.291 -1.210", "O 1.998 0.838 -1.977", "O 1.770 -0.775 0.508", "O -0.761 -0.297 -2.498", "Si -2.263 -1.379 1.023", "F -1.032 -2.025 0.241", "F -3.121 -0.609 -0.070", "F -3.142 -2.619 1.485", "O -1.882 -0.520 2.294", "O -0.849 1.805 2.026", "P -0.663 2.125 0.554", "O 0.670 3.024 0.500", "O -1.791 2.814 -0.154", "O -0.311 0.781 -0.181", "O 2.486 -3.266 0.993", "O -2.418 1.679 -2.500", "O 1.391 0.422 2.799", "H 0.848 -2.787 -1.790", "H 2.009 1.790 -1.771", "H 2.070 -1.713 0.692", "H -2.211 2.155 -1.648", "H -1.481 0.419 2.227", "H 0.608 1.003 2.636", "H 0.816 3.457 -0.358", "H -1.409 0.489 -2.547", "H 1.624 -0.294 1.386", "H 3.434 -3.423 0.856", "H -2.250 2.323 -3.205", "H 2.330 -3.502 1.922", "H -0.704 -0.730 -3.363", "H 2.120 1.025 3.011"], "saddle 5": ["O -0.276 1.638 -1.350", "Ti -0.961 0.713 0.365", "O -1.227 -0.986 -0.996", "O -1.575 -3.037 0.804", "O 0.573 0.384 0.946", "Si 2.363 1.573 1.994", "F 3.522 2.344 2.823", "F 1.097 2.300 2.654", "F 2.567 0.101 2.580", "O 2.791 1.916 0.496", "O 0.967 -1.222 -2.674", "P 2.297 -0.729 -1.877", "O 2.118 0.775 -1.794", "O 2.136 -1.340 -0.410", "O 3.519 -1.294 -2.501", "O -3.126 1.149 -0.738", "O -1.479 2.223 1.282", "O -2.055 -0.547 1.659", "H 0.648 1.331 -1.632", "H -0.501 -1.088 -1.654", "H -2.264 -3.717 0.745", "H -0.854 2.589 1.930", "H 2.462 1.463 -0.331", "H -1.967 -1.525 1.496", "H 1.022 -2.138 -2.996", "H -0.847 1.676 -2.134", "H -0.794 -3.484 1.169", "H -3.577 0.347 -1.047", "H 1.504 -0.809 0.149", "H -1.312 -1.852 -0.535", "H -3.003 -0.356 1.745", "H -3.769 1.602 -0.170"], "intermediate 4": ["O -0.844 -0.299 -1.867", "Ti 0.696 -0.069 -0.805", "O 1.872 0.720 -1.953", "O -0.154 -1.369 0.687", "O 0.093 1.350 0.103", "Si -0.408 2.623 1.014", "F -0.555 2.450 2.629", "F -0.752 4.066 0.342", "F 1.197 3.168 1.248", "O 1.322 -1.979 -1.657", "O -2.395 -0.233 1.518", "P -2.912 0.895 0.688", "O -4.381 1.345 1.090", "O -3.040 0.523 -0.833", "O -2.131 2.215 0.822", "O 3.532 1.789 1.180", "O -0.319 -3.819 -0.546", "O 2.359 -0.453 0.476", "H -0.892 -0.983 -2.552", "H 4.098 2.149 0.479", "H -1.013 -0.994 1.037", "H 0.800 -2.770 -1.367", "H 2.519 0.255 -2.506", "H 2.865 0.378 0.741", "H -5.034 0.624 1.102", "H -2.186 0.161 -1.269", "H 2.739 2.367 1.194", "H -0.339 -2.289 0.390", "H -1.124 -4.083 -1.021", "H 0.023 -4.632 -0.139", "H 2.257 -2.202 -1.521", "H 2.107 -0.904 1.297"], "intermediate 5": ["O -1.399 -1.414 2.458", "Ti -0.384 -1.122 0.967", "O 1.436 -1.071 1.911", "O 0.038 -3.332 0.943", "O -0.468 0.574 0.778", "Si -0.655 2.309 0.394", "F -0.819 3.918 -0.069", "F -2.309 2.055 0.185", "F -0.811 2.681 2.020", "O 0.676 -1.330 -0.858", "O 2.899 0.827 1.095", "P 2.322 1.674 -0.014", "O 3.367 2.840 -0.377", "O 1.103 2.521 0.437", "O 1.962 0.898 -1.278", "O -1.987 -1.625 -0.287", "O -2.258 0.049 -2.342", "O -0.475 1.854 -1.444", "H -1.617 -2.289 2.817", "H 2.073 -0.320 1.598", "H -0.374 -3.876 1.633", "H -0.106 -3.810 0.110", "H 1.943 -1.897 1.966", "H 1.245 -0.520 -1.068", "H 4.266 2.517 -0.555", "H 1.212 -2.118 -1.038", "H -2.122 -1.032 -1.080", "H -2.848 -1.706 0.154", "H -2.034 -0.328 -3.209", "H -1.151 1.209 -1.787", "H 0.428 1.458 -1.620", "H -3.156 0.407 -2.441"], "saddle 6": ["O -2.351 2.072 -1.899", "Ti -0.760 1.781 -1.070", "O 0.002 3.390 -1.429", "O -1.640 2.477 0.767", "O 0.188 0.695 -2.229", "Si 1.187 -0.343 -2.910", "F 2.759 -0.025 -2.963", "F 0.904 -0.043 -4.497", "F 0.794 -1.899 -2.970", "O -1.636 -0.111 -0.355", "O -0.108 -2.230 0.274", "P 1.361 -2.050 0.035", "O 2.028 -3.341 -0.620", "O 2.028 -1.888 1.478", "O 1.779 -0.884 -0.834", "O 0.782 1.335 0.336", "O -0.511 0.982 2.659", "O -1.232 -1.605 2.696", "H -3.130 1.495 -1.869", "H 0.938 3.605 -1.289", "H -2.609 2.525 0.758", "H -1.050 -0.887 -0.146", "H -2.260 -0.043 0.384", "H -0.796 -1.922 1.869", "H 1.795 -4.182 -0.190", "H 2.990 -1.747 1.466", "H 0.496 1.131 1.262", "H 1.281 0.549 -0.004", "H -0.783 0.028 2.761", "H -0.225 1.291 3.531", "H -0.842 -2.132 3.410", "H -1.378 1.977 1.587"], "saddle 7": ["O -1.635 -1.483 2.302", "Ti -0.518 -1.240 0.886", "O 1.125 -1.056 2.149", "O -0.237 -3.432 1.051", "O -0.653 0.437 0.522", "Si -1.002 2.139 0.383", "F -1.288 3.713 -0.099", "F -2.392 1.711 -0.402", "F -1.444 2.345 1.938", "O 1.041 -1.487 -0.560", "O 2.377 1.086 1.541", "P 2.040 1.742 0.229", "O 3.079 2.926 -0.068", "O 0.658 2.497 0.314", "O 2.071 0.864 -1.001", "O -1.814 -1.816 -0.587", "O -1.679 -0.666 -2.866", "O -0.183 1.497 -2.373", "H -2.074 -0.736 2.741", "H 1.664 -0.207 1.953", "H 0.489 -3.885 0.591", "H -0.262 -3.804 1.948", "H 0.910 -1.050 3.096", "H 1.744 -2.133 -0.388", "H 3.208 3.540 0.675", "H 1.497 -0.610 -0.773", "H -1.936 -2.769 -0.728", "H -1.778 -1.359 -1.507", "H -1.134 0.159 -2.740", "H -2.551 -0.359 -3.160", "H -0.033 2.175 -3.048", "H 0.710 1.263 -2.020"]}, "notes_on_the_results": {"doubts": ["For intermediate 5: a further imaginary mode of 101i cm⁻¹ remained, though it was pushed along that mode and relaxed again."]}, "run_times": ["search by a learned potential (OrbMol-v2) plus a model of solvation (32 atoms): 730 s on 32 vCPUs (AMD EPYC).", "convergence of saddles, with the descents to their ends, by B3LYP-D4 in C-PCM water, in PySCF, 28 runs (32 atoms): 582 to 2,613 s each on 16 vCPUs (AMD EPYC, Intel Xeon).", "relaxation of the lowest candidates by B3LYP-D4 in C-PCM water, in PySCF, 20 runs (32 atoms): 103 to 1,800 s each on 16 vCPUs (AMD EPYC, Intel Xeon).", "search by a learned potential (OrbMol-v2) plus a model of solvation, 5 runs (12 to 32 atoms): 101 to 2,937 s each on 16 vCPUs (AMD EPYC, Intel Xeon).", "vibrations by B3LYP-D4 in C-PCM water, in PySCF, 17 runs (32 atoms): 1,673 to 3,119 s each on 32 vCPUs (AMD EPYC, Intel Xeon).", "def2-TZVPD single points in PySCF, in four functionals in SMD water, and in ωB97M-V also in C-PCM and a vacuum, 30 runs (32 atoms): 794 to 2,147 s each on 16 vCPUs (AMD EPYC, Intel Xeon).", "relaxation of the lowest candidates by B3LYP-D4 in C-PCM water, in PySCF, 3 runs (12 to 20 atoms): 146 to 579 s each on 8 vCPUs (AMD EPYC).", "vibrations by B3LYP-D4 in C-PCM water, in PySCF, 3 runs (12 to 20 atoms): 133 to 352 s each on 16 vCPUs (AMD EPYC, Intel Xeon).", "def2-TZVPD single points in PySCF, in four functionals in SMD water, and in ωB97M-V also in C-PCM and a vacuum, 6 runs (3 to 20 atoms): 18 to 464 s each on 4 vCPUs (AMD EPYC, Intel Xeon).", "search by a learned potential (OrbMol-v2) plus a model of solvation, 3 runs (3 to 9 atoms): 10 to 205 s each on 4 vCPUs (AMD EPYC, Intel Xeon).", "relaxation of the lowest candidates by B3LYP-D4 in C-PCM water, in PySCF, 3 runs (3 to 9 atoms): 16 to 163 s each on 4 vCPUs (AMD EPYC).", "vibrations by B3LYP-D4 in C-PCM water, in PySCF, 3 runs (3 to 9 atoms): 7 to 149 s each on 4 vCPUs (AMD EPYC)."]}